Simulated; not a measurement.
{"material": "amorphous Sb₂₃Sn₉Te₆₈", "family": "selector and phase-change alloys", "design": {"base": "Te", "second": "Sn", "second_percent": 9, "third": "Sb", "third_percent": 23, "fourth": null, "fourth_percent": 0}, "nominal_atomic_percent": {"Sb": 23.0, "Sn": 9.0, "Te": 68.0}, "method": "One cell of this glass, which learned potentials quenched from the melt and DFT then relaxed. One cell's values scatter about the glass's. The melts were cooled under a load, which was chosen to bring six trial glasses near their measured densities. So fast a quench leaves more disorder than a real glass has, and the composition may really crystallise or unmix. The cells were relaxed in r²SCAN+rVV10 at one k-point, without spin, first by VASP and then more tightly by our DFT code, which moved this cell's atoms by up to 0.81 Å. The density, the neighbours, the spectrum and HSE06's levels are our DFT code's, of the cells as it left them. The moduli, the formation energy and any dielectric constant are VASP's, of the cells as VASP had left them. A cell counts as relaxed if no force is over 0.15 eV/Å. A learned potential proposes how the ions follow a strain or a field, and directions in which it slides are pinned. That can leave one cell's modulus a fifth too high. The moduli are Voigt's averages, an upper bound. Neighbours are counted within 0.4 Å of the sum of their covalent radii but not across four-membered rings, and their means are over the atoms. The mean bond length averages each kind of bond's median. The formation energy is from the elements' crystals and molecules, whose runs had their own cutoff and k-meshes, with no correction. The electrons' responses are plain r²SCAN's. The spectrum is our DFT code's, of independent electrons on a 2×2×2 mesh, with the empty bands raised by HSE06's shift. Tauc's line is fitted where α is 100,000 to 400,000 per cm. The index is at 1550 nm, from that spectrum alone. The index leaves out the defects' absorption, below the Tauc gap or under 0.25 eV in r²SCAN. A nearly gapless cell's index can be a fifth from the others'. In plain r²SCAN this cell's gap is 0.29 eV at Γ, but 0.06 eV on the spectrum's mesh, so a gap at Γ overstates its band gap.", "check_against_measurements": {"summary": "Against measurements on chalcogenide films and glasses, this method's mean error, and its root-mean-square error in a change, were: density 3% low and 4% (32 cases, and 1 with no value); Young's modulus 14% low and 20% (32 cases); index 7% high and 11% (18 cases); dielectric constant κ 4% high and 24% (8 cases, and 2 with no value); Tauc gap 22% low and 29% (27 cases). Over amorphous materials of all sorts, they were 1% high and 2% for 50 bond lengths, and 1% high and 13% for 53 coordination numbers. Between like materials the Tauc gap did no better than predicting no change. There were too few cases to judge dielectric constant κ. No formation energy or thermal conductivity was compared. The check didn't have our DFT code's relaxation, spectra and levels, so the errors with those are untested.", "properties": {"density": {"bar": "met", "least_change_taken_as_resolved": "10%"}, "Young's modulus": {"bar": "missed, with an error in a change of 20%, against a bar of 13% and 44% for predicting no change", "least_change_taken_as_resolved": "22%"}, "refractive index": {"bar": "missed, with an error in a change of 11%, against a bar of 3.5% and 22% for predicting no change", "least_change_taken_as_resolved": "13%"}, "mean bond length": {"bar": "missed, with an error in a change of 2.7% among films, against a bar of 2% and 22% for predicting no change", "least_change_taken_as_resolved": "4%"}, "mean coordination number": {"bar": "missed, with an error in a change of 13% (15% among films), against a bar of 10% and 69% for predicting no change", "least_change_taken_as_resolved": "17%"}}, "failed": {"Tauc gap, between like materials": "an error in a change of 29%, against a bar of 9% and 24% for predicting no change"}}, "atoms_in_the_cell": {"Sb": 22, "Sn": 9, "Te": 66}, "density_g_per_cm3": 5.887, "youngs_modulus_gpa": null, "mean_coordination": 2.701, "mean_bond_length_angstrom": 2.896, "formation_energy_ev_per_atom": -0.005, "refractive_index": null, "tauc_gap_ev": 0.614, "bulk_modulus_gpa": null, "shear_modulus_gpa": null, "hse06_gap_between_levels_at_gamma_ev": 0.45, "failures": ["It gave no response to a field. As VASP had left it, its gap in r²SCAN is under 0.25 eV, which is too narrow for a finite field."], "structure_from_the_learned_potential": {"cubic_cell_side_angstrom": 14.845, "positions_angstrom": {"Sb": [[9.763, 2.228, 14.11], [9.812, 0.523, 10.803], [6.737, 13.711, 4.916], [10.117, 9.289, 3.829], [13.852, 8.267, 8.555], [14.329, 12.414, 8.245], [11.934, 7.231, 14.297], [10.415, 11.938, 13.289], [10.793, 13.604, 4.625], [4.018, 9.136, 10.111], [8.96, 2.992, 3.744], [9.178, 5.719, 1.802], [1.752, 0.636, 11.443], [1.832, 5.704, 7.919], [7.179, 9.064, 1.091], [5.178, 1.383, 9.382], [12.815, 2.428, 2.655], [3.166, 9.587, 3.407], [5.985, 5.455, 9.731], [6.763, 12.57, 11.234], [5.183, 5.511, 2.179], [9.801, 4.917, 7.505]], "Sn": [[6.107, 1.382, 12.686], [0.464, 14.206, 1.886], [1.087, 2.313, 5.485], [1.61, 9.575, 13.775], [5.064, 12.363, 1.428], [4.544, 1.569, 1.62], [9.895, 11.296, 8.807], [3.928, 6.512, 12.961], [13.402, 5.416, 5.615]], "Te": [[0.95, 10.138, 9.436], [7.404, 5.187, 5.725], [2.926, 3.905, 0.962], [8.753, 11.745, 5.539], [11.373, 1.591, 8.627], [7.117, 3.198, 8.272], [8.359, 8.89, 7.564], [12.424, 10.36, 7.208], [11.475, 4.349, 0.364], [13.159, 6.325, 11.773], [4.096, 14.732, 14.226], [4.85, 1.215, 6.571], [1.075, 0.245, 8.736], [8.984, 4.006, 11.71], [14.753, 8.366, 2.535], [14.715, 4.317, 12.97], [11.574, 8.944, 10.561], [5.986, 10.886, 14.093], [13.739, 0.166, 4.252], [0.635, 13.1, 12.543], [7.172, 3.257, 14.621], [12.623, 10.786, 4.115], [14.248, 2.231, 11.176], [2.687, 0.501, 3.459], [13.068, 0.381, 13.507], [5.756, 11.175, 8.657], [8.766, 0.811, 5.68], [3.6, 3.671, 13.019], [9.409, 10.743, 1.519], [13.606, 10.829, 1.35], [3.425, 4.321, 5.977], [11.523, 7.097, 2.593], [5.864, 3.118, 3.627], [10.025, 0.965, 1.982], [0.055, 1.803, 0.322], [0.548, 7.55, 6.006], [8.227, 14.221, 13.411], [6.076, 7.941, 11.853], [7.964, 14.064, 9.1], [14.71, 7.037, 0.116], [11.68, 13.223, 11.048], [3.221, 6.411, 4.036], [2.593, 10.346, 6.14], [3.57, 7.889, 0.506], [11.247, 7.12, 6.519], [14.31, 3.917, 7.818], [3.51, 12.969, 8.958], [8.564, 10.413, 11.44], [12.637, 9.984, 12.927], [11.273, 4.083, 10.116], [7.374, 7.259, 3.776], [4.679, 7.308, 7.962], [0.122, 4.257, 3.419], [5.769, 10.644, 3.701], [3.178, 11.803, 12.309], [3.446, 13.662, 6.242], [8.617, 6.823, 9.405], [0.597, 12.227, 5.575], [12.097, 13.365, 0.644], [11.754, 13.756, 7.263], [8.427, 7.09, 14.246], [2.311, 11.686, 1.642], [1.823, 7.498, 11.468], [7.038, 14.269, 2.146], [3.333, 3.544, 9.84], [11.477, 3.091, 5.197]]}}, "structure_relaxed_by_dft": {"cubic_cell_side_angstrom": 15.084, "positions_angstrom": {"Sb": [[9.911, 2.355, 14.278], [9.817, 0.461, 11.204], [6.519, 12.969, 5.516], [10.498, 9.298, 3.937], [14.293, 8.672, 8.596], [14.356, 12.894, 7.523], [12.349, 7.494, 14.38], [10.533, 12.183, 13.644], [10.611, 13.833, 4.624], [3.778, 9.344, 10.033], [8.963, 2.72, 3.978], [9.526, 5.614, 2.049], [1.594, 1.002, 11.981], [1.867, 5.843, 7.828], [7.387, 8.977, 1.381], [4.634, 1.526, 9.425], [12.69, 2.653, 2.47], [3.016, 9.747, 3.476], [6.113, 5.727, 9.275], [6.921, 12.605, 11.643], [5.478, 5.578, 2.389], [10.0, 4.982, 7.826]], "Sn": [[6.222, 1.181, 12.938], [0.669, 14.745, 1.694], [0.889, 2.506, 5.018], [1.592, 9.463, 13.999], [5.33, 12.277, 1.617], [4.691, 1.631, 1.595], [10.245, 11.395, 9.273], [3.915, 6.519, 13.021], [13.563, 5.467, 5.772]], "Te": [[1.147, 10.602, 9.417], [7.502, 4.791, 6.384], [3.036, 3.946, 0.974], [9.16, 11.673, 5.754], [11.286, 1.615, 9.049], [7.467, 3.111, 8.851], [8.866, 9.074, 7.869], [12.762, 10.588, 7.138], [11.721, 4.375, 0.138], [13.201, 6.523, 11.766], [4.306, 14.595, 14.593], [4.899, 1.255, 6.657], [1.814, 0.593, 9.196], [9.182, 4.185, 12.082], [15.036, 8.665, 2.381], [0.194, 4.71, 12.261], [12.066, 9.394, 10.723], [6.337, 10.784, 14.545], [14.04, 0.325, 3.975], [0.688, 13.589, 12.929], [7.213, 3.205, 14.779], [12.905, 10.946, 3.999], [14.13, 2.224, 11.512], [2.736, 0.676, 3.454], [13.171, 0.495, 13.919], [5.961, 11.178, 8.817], [8.623, 0.485, 5.802], [3.641, 3.738, 13.33], [9.578, 10.712, 1.675], [13.899, 11.322, 1.29], [3.418, 4.355, 5.873], [11.865, 7.121, 2.598], [5.747, 3.138, 3.768], [10.068, 1.012, 1.984], [15.016, 2.111, 0.296], [0.447, 7.63, 6.004], [8.235, 14.211, 13.807], [6.158, 7.393, 11.702], [7.99, 14.185, 9.539], [0.059, 7.127, 0.058], [11.802, 13.551, 11.471], [3.317, 6.484, 4.018], [2.21, 10.8, 6.009], [3.663, 7.891, 0.311], [11.47, 7.203, 6.724], [14.683, 3.555, 7.566], [3.929, 13.189, 9.098], [8.814, 10.52, 11.77], [12.92, 10.264, 13.269], [11.516, 3.993, 10.576], [7.674, 6.864, 4.037], [4.111, 7.836, 7.701], [14.884, 4.591, 3.299], [5.798, 10.508, 4.017], [3.329, 12.746, 12.516], [3.484, 13.836, 6.373], [9.018, 6.943, 9.698], [0.433, 12.847, 4.927], [12.182, 13.685, 0.863], [12.083, 14.448, 7.009], [8.524, 6.965, 14.824], [2.544, 11.851, 1.655], [1.787, 7.629, 11.574], [6.78, 14.262, 2.987], [3.634, 4.175, 9.97], [11.54, 3.178, 5.127]]}}, "structure_as_vasp_had_left_it": {"cubic_cell_side_angstrom": 15.033, "positions_angstrom": {"Sb": [[9.885, 2.327, 14.278], [9.763, 0.539, 11.153], [6.417, 12.901, 5.552], [10.433, 9.274, 4.015], [14.246, 8.549, 8.431], [14.392, 12.939, 7.761], [12.381, 7.635, 14.371], [10.558, 12.19, 13.619], [10.609, 13.825, 4.704], [3.932, 9.301, 10.002], [8.957, 2.743, 4.048], [9.462, 5.612, 2.191], [1.617, 0.881, 11.329], [1.755, 5.658, 7.837], [7.495, 9.004, 1.403], [5.105, 1.554, 9.231], [12.695, 2.699, 2.448], [2.954, 9.693, 3.39], [6.033, 5.697, 9.425], [6.925, 12.547, 11.777], [5.253, 5.48, 2.206], [9.979, 5.061, 7.765]], "Sn": [[6.215, 1.225, 12.87], [0.623, 14.583, 1.7], [0.868, 2.387, 5.211], [1.585, 9.509, 13.965], [5.337, 12.223, 1.632], [4.766, 1.481, 1.657], [10.112, 11.387, 9.248], [3.778, 6.44, 12.981], [13.415, 5.529, 5.603]], "Te": [[1.276, 10.432, 9.22], [7.489, 4.926, 6.273], [3.089, 3.812, 0.914], [9.137, 11.615, 5.744], [11.338, 1.712, 9.077], [7.551, 2.878, 8.651], [8.653, 9.126, 7.843], [12.682, 10.573, 7.118], [11.655, 4.37, 0.208], [13.182, 6.592, 11.799], [4.325, 14.572, 14.489], [4.729, 1.193, 6.465], [1.299, 0.374, 8.582], [9.137, 4.231, 12.115], [14.959, 8.779, 2.419], [0.233, 4.779, 12.409], [12.064, 9.421, 10.654], [6.256, 10.672, 14.491], [13.879, 0.15, 3.978], [0.75, 13.555, 12.664], [7.182, 3.167, 14.795], [12.894, 10.868, 4.177], [14.181, 2.345, 11.429], [2.673, 0.674, 3.436], [13.136, 0.52, 13.714], [5.892, 11.256, 8.729], [8.589, 0.502, 5.869], [3.576, 3.595, 13.15], [9.7, 10.731, 1.661], [13.937, 11.4, 1.298], [3.384, 4.252, 5.855], [11.852, 7.064, 2.7], [5.794, 3.146, 3.734], [10.019, 0.993, 2.044], [14.876, 2.031, 0.341], [0.527, 7.589, 5.958], [8.256, 14.149, 13.846], [6.088, 7.399, 11.813], [7.927, 14.099, 9.556], [0.109, 7.152, 0.115], [11.749, 13.556, 11.374], [3.258, 6.449, 4.01], [2.26, 10.652, 6.017], [3.617, 7.82, 0.344], [11.376, 7.312, 6.746], [14.476, 3.837, 7.7], [3.761, 13.173, 9.009], [8.795, 10.45, 11.755], [13.025, 10.307, 13.175], [11.458, 4.133, 10.591], [7.592, 6.939, 4.049], [4.449, 7.601, 7.802], [14.948, 4.453, 3.303], [5.762, 10.461, 4.008], [3.4, 12.701, 12.338], [3.436, 13.559, 6.203], [8.825, 6.973, 9.657], [0.337, 12.91, 5.059], [12.114, 13.706, 0.765], [12.042, 14.387, 7.165], [8.557, 6.923, 14.846], [2.545, 11.845, 1.578], [1.774, 7.728, 11.489], [6.755, 14.228, 3.002], [3.497, 3.854, 9.882], [11.553, 3.174, 5.218]]}}, "notes_on_the_results": {"why_null": "Values of refractive_index that aren't known to be sound are left out. Values of youngs_modulus_gpa, bulk_modulus_gpa and shear_modulus_gpa that aren't known to be sound are left out."}, "run_times": ["melt and quench on a learned NEP in LAMMPS, and an anneal on PET-MAD-S 1.6, 6 runs (97 to 103 atoms): 605 to 1,348 s each on 4 vCPUs (AMD EPYC, Intel Xeon).", "r²SCAN+rVV10 relaxation in our DFT code, 5 runs (97 to 103 atoms): 69 to 176 s each on 8 vCPUs (AMD EPYC).", "r²SCAN optical spectrum and HSE06 levels in our DFT code, 5 runs (97 to 103 atoms): 135 to 152 s each on 16 vCPUs (AMD EPYC)."]}